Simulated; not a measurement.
{"formula": "NiTi6N3", "space_group": "P2_1/m", "property": "orbital make-up of the electronic states", "method": {"name": "r²SCAN, with Löwdin's projections of the states", "program": "our DFT code", "known_error": "In our tests on 61 crystals, our DFT code and VASP agreed within 0.05 eV on a centre and 1 point on a share nine times in ten, but another choice of orbitals often changes a share by 10 to 60% of itself, and typically moves a centre by 0.1 eV, or by 0.3 for an early metal's d and 0.7 for a metal's p."}, "notes": ["Our DFT code projects the states on free atoms' orbitals, made orthogonal by Löwdin's method, and our own script averages over energy, so counts and shares are approximate.", "A shell's centre is the mean energy of the middle 80% of its filled states, over all its element's atoms, and its marks are the means around their 10% and 90% points. Its count includes its share of the bonds, so a formally empty shell has one too.", "What a shell has below the lowest energy that is counted, as in the 2s bands of N, O and F, is left out, so its count can be short.", "Energies are from the Fermi level, and states are counted down to −12 eV. A shell may have gaps between its marks, so its centre is a mean and needn't be a level. Weight in a distant band can pull a mark far out, and the centre too.", "Densities of states are of both spins, and are converged to about 5%, except beside narrow peaks and in dips. Those at the Fermi level are averaged over about 0.1 eV, so beside a steep edge they take in its tail.", "The rest of the states lies in shells that aren't named, such as most elements' outer s, or in no orbital, as between the atoms. Most metals' empty p shells aren't projected on, so their neighbours' counts and shares take in part of that weight."], "values": {"filled_shells": {"Ni 3d": {"electrons_per_atom": 8.8, "centre_eV": -2.37, "lower_mark_eV": -3.0, "upper_mark_eV": -1.2}, "Ti 3d": {"electrons_per_atom": 2.7, "centre_eV": -2.28, "lower_mark_eV": -5.7, "upper_mark_eV": -0.3}, "N 2p": {"electrons_per_atom": 4.1, "centre_eV": -5.35, "lower_mark_eV": -6.6, "upper_mark_eV": -4.0}}, "states_at_the_fermi_level_per_eV_per_atom": 0.51, "mean_states_per_eV_per_atom_in_ranges_from_the_fermi_level": {"−1.5 to 0 eV": 0.69, "−0.3 to 0 eV": 0.61, "0 to 0.3 eV": 0.49, "0 to 1.5 eV": 0.67}, "shares_at_the_fermi_level_percent": {"Ti 3d": 78, "Ni 3d": 12, "N 2p": 3, "the rest": 7}, "states_at_the_fermi_level_per_eV_per_atom_of_its_element": {"Ni 3d": 0.63, "Ti 3d": 0.66, "N 2p": 0.043}}, "structure": {"cell": {"a": 9.023, "b": 2.999, "c": 9.484, "beta": 110.47}, "sites": [["Ni", "2e", 0.1282, 0.25, 0.3889], ["Ti", "2e", 0.035, 0.25, 0.8714], ["Ti", "2e", 0.2704, 0.25, 0.1624], ["Ti", "2e", 0.4315, 0.25, 0.7213], ["Ti", "2e", 0.6455, 0.25, 0.5615], ["Ti", "2e", 0.659, 0.25, 0.063], ["Ti", "2e", 0.863, 0.25, 0.3706], ["N", "2e", 0.2281, 0.25, 0.7816], ["N", "2e", 0.4639, 0.25, 0.3582], ["N", "2e", 0.8521, 0.25, 0.9796]], "relaxed_in": "r²SCAN", "starting_structure": "a calculated one from the Alexandria database"}, "ground_state": {"method": "r²SCAN", "program": "our DFT code", "energy_above_hull_meV_per_atom": 72, "magnetic_order": "none"}, "notes_on_the_results": {"notes": ["Within 1.5 eV of the Fermi level the density of states, per eV and atom and averaged over about 0.1 eV, is highest (0.88) at +1.00 eV. Within 1.5 eV of the Fermi level it is lowest (0.49) at +0.25 eV."]}, "run_times": {"this_property": ["Our DFT code, r²SCAN single point with density of states (20 atoms, 240 k-points, 1,408-point k-mesh for the density of states): 1.8 min on 16 vCPUs (Intel Xeon)."]}}